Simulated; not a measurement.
{"material": "amorphous SiO₂/largely crystalline HfO₂ with an oxide layer of 75% Ti and 25% Ho", "family": "dipole layers between amorphous silica and largely crystalline hafnia", "design": {"dopant": "Ho", "codopant": "Ti", "share": 75}, "added_cations_1e14_per_cm2": {"Ho": 1.81, "Ti": 5.44}, "method": "Learned potentials made this structure. NEP89 quenched the two films, and PET-MAD relaxed them, and then, with every mass set to 25 u, melted the middle of the stack at 5000 K, held it at 3200 K for 4.5 ps, cooled it to 1400 K in 9 ps and then to 100 K, and relaxed it. r²SCAN in our DFT code at 500 eV (PAW, Γ point, dipole correction) then relaxed it for up to 12 steps, towards 0.12 eV/Å. Atoms tagged 0 stayed where the potentials put them, and those tagged 2 moved as one body. The undoped stacks' and crystalline oxides' values were calculated beforehand in our DFT code, with the same PAW files. A threshold shift is the vacuum step of a blank, which is the same stack with a layer of HfO₂, less this stack's. The learned potential is poor for open 4f shells, so it melted Y in place of Ho, and only the DFT relaxation tells the two apart. There Ho is trivalent, with its 4f electrons held in the core, so their levels are left out of the gap.", "check_against_measurements": "This method missed its check: for six elements, differences between mean shifts were 0.32 V off, where 0.25 was allowed and predicting no change gives 0.44. That supports a large change's direction, and not its size. The other quantities are unchecked. No measured shift was compared for Ho. Measured with Ti alone, in other stacks: about +0.25 V for 1 nm of its oxide (Maeng et al., Applied Physics Letters 96, 082905, 2010).", "limits": "There is no silicon channel, gate metal or fixed charge, and the layer was put at the interface by hand. The potentials have no explicit long-range electrostatics. PET-MAD's energies favour large dipoles more than r²SCAN's do, so it probably exaggerates differences between layers. The slab's free faces can set its gap. The melt's height is fixed by an assumed volume for each oxide, which the added thickness mostly repeats.", "note": "This is one small glass. Its step scatters from glass to glass by 0.6 to 1.2 V, depending on the layer, so only the mean of many is a prediction. A state's shares are as our DFT code divides it among the atoms, and another division would give other shares.", "caution": "Some of these results are doubtful; see the notes after them.", "zero_of_the_shifts": "The blank only adds HfO₂ to HfO₂, which should shift nothing, yet its vacuum step lies 0.26 ± 0.05 V from that of the stack with no layer, for an unknown cause. So the zero of these shifts is unsure by about that much, and those from the blank were mostly more negative than the measured ones. This layer's mean shift is negative from the blank and positive from the stack with no layer, so the calculation doesn't show which way it moves a threshold.", "threshold_shift_of_all_cells_V": {"mean": -0.212, "standard_error": 0.063, "cells": 127, "mean_from_the_stack_with_no_layer": 0.057}, "r2SCAN": {"vacuum_step_hafnia_less_silica_eV": -2.25, "slab_gap_eV": 3.456, "highest_filled_state_shares": {"O": 0.94, "Si": 0.01, "Hf": 0.02, "Ho": 0.0, "Ti": 0.03}, "lowest_empty_state_shares": {"O": 0.18, "Si": 0.0, "Hf": 0.04, "Ho": 0.0, "Ti": 0.77}, "threshold_shift_V": 0.881, "largest_force_left_eV_per_angstrom": 0.099, "dopants": {"Ho": {"effective_coordination_number": 5.83, "oxygen_bond_angstrom": 2.32, "share_of_its_oxygens_on_Si": 0.36, "share_of_its_oxygens_on_Hf": 0.55}, "Ti": {"effective_coordination_number": 4.12, "oxygen_bond_angstrom": 1.855, "share_of_its_oxygens_on_Si": 0.37, "share_of_its_oxygens_on_Hf": 0.56}}, "Si_O_Si_bridges": 39, "oxygens_on_one_Si": 18, "O_O_bonds": 0}, "structure_from_the_learned_potentials": {"cell_angstrom": [10.5, 10.5, 29.0], "elements": "O O Si O O O O Si Si O O Si O O O Si O O Si Si Si O O Si O O O Si O O Si Si O O O O O Si Si O O O Si Si O O Si O O Si O O O O O O O O O Si O Si Si O O O O Si Si O O Si Hf O O O Hf Hf O O O Hf O Hf O Hf Hf O O Hf Hf O O O O Hf O O O O Hf Hf O Hf Hf O O O O O O O O O Hf Hf Hf Hf O O O O O Hf O O Hf O O O O Hf O O O Hf Hf O O O Hf O O O Ho O O O Ti O Ti O O Ti Ti O O Ho O O O O O Ti O O Ti", "tags": "10001011101011000110110111110011001110110101000100010101111001010000100011221212111121222222212221121212211211221112122212211111111212221122122111111111111111111111111", "positions_angstrom": [[6.274, 1.137, 10.77], [0.514, 7.755, 8.073], [7.578, 5.099, 6.112], [5.448, 2.96, 7.466], [10.298, 9.116, 14.182], [6.96, 9.418, 5.895], [0.786, 2.077, 15.966], [7.35, 2.289, 11.212], [2.629, 0.562, 9.551], [1.35, 4.02, 5.527], [8.017, 6.462, 14.61], [0.034, 3.964, 6.512], [1.348, 1.455, 10.018], [0.718, 6.685, 11.872], [3.249, 5.728, 5.758], [6.077, 6.374, 8.366], [7.47, 6.648, 5.538], [9.805, 6.163, 9.764], [9.14, 0.279, 10.271], [3.808, 7.034, 6.522], [4.782, 0.589, 16.149], [7.081, 3.605, 10.327], [5.039, 7.69, 5.693], [9.204, 9.753, 13.159], [8.822, 5.413, 12.188], [9.804, 10.047, 11.636], [7.903, 9.743, 10.098], [5.826, 4.614, 10.615], [6.71, 7.757, 7.799], [0.316, 5.029, 7.703], [6.441, 10.35, 9.769], [2.693, 4.475, 13.213], [4.504, 6.445, 7.896], [2.979, 3.756, 7.599], [3.961, 9.778, 15.71], [3.82, 1.919, 16.309], [0.341, 4.145, 11.085], [4.164, 3.02, 8.423], [10.09, 5.602, 11.262], [7.888, 8.772, 13.305], [4.05, 3.232, 5.275], [1.918, 6.092, 9.611], [5.555, 2.891, 5.86], [7.393, 7.968, 14.675], [9.461, 0.794, 8.706], [3.743, 1.508, 8.831], [9.966, 0.881, 7.176], [5.282, 9.274, 10.119], [0.534, 10.145, 6.864], [2.902, 4.169, 6.008], [2.411, 9.718, 8.603], [6.092, 6.074, 9.932], [6.595, 4.036, 5.348], [5.894, 4.9, 12.212], [0.008, 2.388, 6.9], [3.087, 3.95, 17.772], [3.701, 4.423, 14.45], [3.038, 5.628, 12.124], [3.199, 0.038, 10.963], [0.559, 6.25, 8.714], [9.084, 4.483, 5.946], [4.06, 9.199, 11.214], [1.488, 8.949, 7.517], [4.572, 3.894, 9.782], [8.576, 0.774, 6.366], [6.12, 1.372, 5.684], [6.996, 5.216, 7.647], [7.029, 0.372, 6.621], [2.213, 6.605, 11.142], [2.605, 8.134, 6.632], [6.599, 0.377, 8.245], [6.583, 7.89, 6.174], [1.917, 2.03, 17.639], [5.541, 9.157, 19.682], [6.547, 5.492, 23.717], [1.628, 0.244, 21.911], [4.342, 3.662, 19.541], [2.739, 8.991, 22.193], [0.703, 3.378, 18.603], [9.405, 3.743, 21.712], [0.343, 2.055, 13.067], [7.469, 4.796, 13.508], [2.611, 7.194, 18.229], [9.517, 3.947, 19.549], [4.104, 1.994, 23.681], [1.717, 9.081, 18.266], [0.152, 0.241, 23.298], [4.158, 0.245, 21.717], [9.353, 1.994, 23.672], [2.742, 1.994, 22.202], [7.989, 5.492, 22.189], [9.352, 5.497, 23.668], [6.548, 8.987, 23.718], [1.004, 5.681, 16.679], [1.296, 1.992, 23.725], [5.403, 0.239, 23.302], [4.155, 3.741, 21.718], [0.208, 8.802, 19.583], [8.035, 1.76, 16.367], [6.874, 3.74, 21.91], [4.209, 7.224, 19.547], [5.402, 7.239, 23.295], [0.58, 8.715, 16.683], [5.403, 3.74, 23.303], [7.99, 1.991, 22.195], [8.292, 5.52, 20.172], [5.523, 5.424, 19.542], [1.625, 3.742, 21.912], [8.19, 8.945, 20.036], [8.23, 0.042, 18.138], [9.402, 7.241, 21.706], [6.875, 0.241, 21.908], [3.044, 5.399, 20.034], [6.393, 3.551, 14.936], [7.158, 2.052, 18.229], [0.15, 3.742, 23.301], [6.89, 8.868, 18.15], [2.739, 5.494, 22.195], [1.294, 5.495, 23.719], [9.406, 0.246, 21.71], [5.796, 5.472, 16.568], [4.153, 7.24, 21.711], [6.547, 1.988, 23.721], [4.381, 0.294, 19.585], [5.699, 1.851, 19.81], [0.449, 0.555, 18.26], [9.547, 0.062, 19.616], [3.04, 2.06, 19.936], [8.982, 3.604, 14.521], [8.022, 7.096, 18.128], [3.01, 9.001, 20.062], [0.15, 7.242, 23.293], [8.043, 3.966, 18.189], [1.622, 7.242, 21.901], [4.105, 8.99, 23.668], [7.989, 8.991, 22.187], [4.744, 3.861, 16.004], [5.642, 0.315, 17.571], [6.873, 7.241, 21.9], [1.296, 8.989, 23.718], [9.366, 7.19, 19.637], [9.354, 8.993, 23.663], [4.103, 5.495, 23.673], [1.196, 4.639, 13.948], [9.581, 10.387, 16.095], [3.082, 7.937, 10.964], [2.736, 7.505, 14.492], [4.517, 9.197, 12.744], [1.106, 2.58, 11.507], [5.529, 7.388, 18.013], [6.654, 5.617, 18.071], [8.614, 2.0, 19.88], [5.785, 7.736, 14.702], [1.722, 5.352, 18.198], [7.388, 1.912, 14.654], [5.877, 0.924, 14.986], [2.946, 0.207, 18.077], [0.73, 7.199, 14.996], [7.766, 8.868, 16.035], [8.724, 0.588, 14.052], [8.841, 1.751, 10.888], [5.598, 3.314, 17.87], [2.647, 3.111, 12.298], [4.187, 8.502, 14.39], [0.218, 5.734, 19.348], [7.305, 2.65, 12.781], [0.189, 3.137, 14.502]]}, "structure_after_r2SCAN": {"cell_angstrom": [10.5, 10.5, 29.0], "elements": "O O Si O O O O Si Si O O Si O O O Si O O Si Si Si O O Si O O O Si O O Si Si O O O O O Si Si O O O Si Si O O Si O O Si O O O O O O O O O Si O Si Si O O O O Si Si O O Si Hf O O O Hf Hf O O O Hf O Hf O Hf Hf O O Hf Hf O O O O Hf O O O O Hf Hf O Hf Hf O O O O O O O O O Hf Hf Hf Hf O O O O O Hf O O Hf O O O O Hf O O O Hf Hf O O O Hf O O O Ho O O O Ti O Ti O O Ti Ti O O Ho O O O O O Ti O O Ti", "tags": "10001011101011000110110111110011001110110101000100010101111001010000100011221212111121222222212221121212211211221112122212211111111212221122122111111111111111111111111", "positions_angstrom": [[6.289, 1.112, 10.746], [0.514, 7.755, 8.073], [7.578, 5.099, 6.112], [5.448, 2.96, 7.466], [10.479, 8.966, 13.92], [6.96, 9.418, 5.895], [0.969, 1.894, 15.693], [7.407, 2.25, 11.09], [2.63, 0.559, 9.519], [1.35, 4.02, 5.527], [8.326, 6.341, 14.515], [0.034, 3.964, 6.512], [1.315, 1.43, 9.884], [0.751, 6.591, 11.885], [3.249, 5.728, 5.758], [6.077, 6.374, 8.366], [7.47, 6.648, 5.538], [9.809, 6.205, 9.762], [9.16, 0.189, 10.191], [3.808, 7.034, 6.522], [4.992, 0.345, 15.836], [7.125, 3.569, 10.219], [5.039, 7.69, 5.693], [9.37, 9.554, 12.895], [8.824, 5.303, 12.105], [9.972, 9.89, 11.395], [7.883, 9.692, 10.082], [5.873, 4.573, 10.577], [6.71, 7.757, 7.799], [0.316, 5.029, 7.703], [6.43, 10.321, 9.748], [2.773, 4.37, 13.0], [4.504, 6.445, 7.896], [2.979, 3.756, 7.599], [4.182, 9.482, 15.539], [4.035, 1.684, 15.967], [0.343, 4.113, 10.94], [4.164, 3.02, 8.423], [10.097, 5.544, 11.21], [8.094, 8.531, 13.01], [4.05, 3.232, 5.275], [1.926, 6.086, 9.576], [5.555, 2.891, 5.86], [7.596, 7.789, 14.404], [9.461, 0.794, 8.706], [3.743, 1.508, 8.831], [9.966, 0.881, 7.176], [5.236, 9.271, 10.053], [0.534, 10.145, 6.864], [2.902, 4.169, 6.008], [2.411, 9.718, 8.603], [6.1, 6.055, 9.93], [6.595, 4.036, 5.348], [5.966, 4.801, 12.181], [0.008, 2.388, 6.9], [3.337, 3.763, 17.402], [3.797, 4.248, 14.214], [3.124, 5.568, 11.97], [3.167, 0.052, 10.954], [0.559, 6.25, 8.714], [9.084, 4.483, 5.946], [4.028, 9.207, 11.159], [1.488, 8.949, 7.517], [4.594, 3.874, 9.776], [8.576, 0.774, 6.366], [6.12, 1.372, 5.684], [6.996, 5.216, 7.647], [7.029, 0.372, 6.621], [2.232, 6.58, 11.097], [2.605, 8.134, 6.632], [6.599, 0.377, 8.245], [6.583, 7.89, 6.174], [2.157, 1.815, 17.314], [5.788, 8.933, 19.303], [6.836, 5.283, 23.323], [1.917, 0.035, 21.517], [4.603, 3.478, 19.181], [3.028, 8.782, 21.799], [0.979, 3.205, 18.259], [9.694, 3.534, 21.318], [0.377, 1.978, 12.92], [7.546, 4.678, 13.481], [2.878, 6.987, 17.84], [9.77, 3.749, 19.166], [4.394, 1.785, 23.287], [1.967, 8.856, 17.869], [0.442, 0.032, 22.904], [4.447, 0.036, 21.323], [9.643, 1.785, 23.278], [3.031, 1.785, 21.808], [8.278, 5.282, 21.795], [9.641, 5.288, 23.274], [6.838, 8.778, 23.323], [1.186, 5.511, 16.352], [1.585, 1.783, 23.331], [5.693, 0.029, 22.908], [4.445, 3.532, 21.324], [0.466, 8.589, 19.193], [8.245, 1.53, 16.045], [7.164, 3.53, 21.516], [4.484, 7.039, 19.145], [5.691, 7.03, 22.901], [0.749, 8.507, 16.354], [5.692, 3.531, 22.909], [8.28, 1.782, 21.8], [8.55, 5.32, 19.78], [5.778, 5.25, 19.144], [1.914, 3.533, 21.517], [8.449, 8.726, 19.652], [8.49, -0.166, 17.777], [9.692, 7.032, 21.312], [7.164, 0.031, 21.513], [3.304, 5.198, 19.655], [6.48, 3.232, 14.745], [7.402, 1.865, 17.882], [0.439, 3.533, 22.906], [7.158, 8.658, 17.775], [3.028, 5.285, 21.801], [1.584, 5.285, 23.325], [9.696, 0.037, 21.316], [6.06, 5.265, 16.138], [4.442, 7.03, 21.317], [6.837, 1.779, 23.327], [4.645, 0.083, 19.198], [5.95, 1.654, 19.465], [0.697, 0.363, 17.898], [9.808, -0.153, 19.235], [3.292, 1.867, 19.538], [9.101, 3.522, 14.42], [8.288, 6.89, 17.729], [3.268, 8.791, 19.676], [0.439, 7.032, 22.898], [8.312, 3.757, 17.801], [1.911, 7.033, 21.506], [4.394, 8.781, 23.273], [8.278, 8.782, 21.793], [4.849, 3.669, 15.742], [5.872, 0.15, 17.252], [7.162, 7.032, 21.506], [1.586, 8.78, 23.323], [9.624, 6.987, 19.243], [9.643, 8.783, 23.268], [4.392, 5.285, 23.278], [1.291, 4.56, 13.75], [9.808, 10.235, 15.764], [3.022, 7.959, 10.954], [2.864, 7.292, 14.255], [4.568, 9.17, 12.662], [1.09, 2.539, 11.353], [5.787, 7.192, 17.597], [6.901, 5.42, 17.652], [8.874, 1.797, 19.506], [6.003, 7.465, 14.333], [1.952, 5.156, 17.84], [7.517, 1.668, 14.367], [6.065, 0.593, 14.641], [3.178, -0.001, 17.732], [0.826, 6.992, 14.643], [7.921, 8.754, 15.72], [8.857, 0.38, 13.753], [8.88, 1.636, 10.863], [5.848, 3.154, 17.545], [2.681, 3.037, 12.06], [4.354, 8.238, 14.191], [0.472, 5.536, 18.992], [7.457, 2.624, 12.65], [0.297, 3.054, 14.348]]}, "notes_on_the_results": {"known_limit": "Where our DFT code holds a lanthanide's 4f shell in the core, it uses pslibrary's PAW files with an added f projector. That projector was set by agreement with VASP, so a repeat in VASP isn't wholly independent. "}, "run_times": ["melt and quench of 2 cells with the learned potential PET-MAD, 64 runs (167 atoms): 1,998 to 6,622 s each on 4 vCPUs (AMD EPYC, Intel Xeon).", "r²SCAN relaxation in our DFT code, 128 runs (167 atoms): 124 to 1,223 s each on 16 vCPUs (AMD EPYC, Intel Xeon).", "HSE06 single point in our DFT code, 4 runs (167 atoms): 518 to 1,206 s each on 16 vCPUs (AMD EPYC, Intel Xeon)."]}